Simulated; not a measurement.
{"formula": "RbI", "space_group": "Fm-3m", "property": "Seebeck coefficient against doping and temperature", "of": {"carriers": "holes"}, "method": {"name": "Boltzmann equation at a constant relaxation time, on r²SCAN's bands with spin–orbit coupling and without rVV10", "program": "The DFT code and BoltzTraP2 26.3.1", "known_error": "In our only tests with gaps over 1 eV in r²SCAN, on three oxides and TiCoSb, whose gaps reach 2.2 eV, it fell short of all 14 measured coefficients, typically by a third."}, "notes": ["BoltzTraP2 interpolated the bands from 40 k-points that symmetry leaves distinct, and misses further points near the edges by about 1 meV.", "Each mass is that of one parabolic band with as many holes and the same conductivity or Seebeck coefficient.", "While one sign of carrier conducts, the coefficient depends on how the relaxation time changes with energy, and not on its length. The second set of values has scattering in proportion to the density of states, which in doped crystals missed measurements by more, nearly always falling short, and sometimes had the wrong sign.", "Doping only moves the Fermi level in the static crystal's bands, which is crude at 10²¹ per cm³. Phonon drag and polarons are left out, and whether the crystal can be so doped or so heated isn't calculated.", "The remaining notes are on the crystal's structure and ground state.", "The gap of a halide in r²SCAN+rVV10 is typically 25 to 35% too narrow, by our tests.", "With spin–orbit coupling a gap in r²SCAN+rVV10 is usually too narrow, so it needn't be nearer the real one than the gap without."], "caution": "Some of these results are doubtful; see the notes after them.", "structure": {"cell": {"a": 7.302}, "sites": [["Rb", "4a", 0, 0, 0], ["I", "4b", 0.5, 0.5, 0.5]], "relaxed_in": "r²SCAN+rVV10", "starting_structure": "a measured one from the Crystallography Open Database"}, "values": {"net_doping_per_cm3": [1e+18, 1e+19, 1e+20, 1e+21], "seebeck_coefficient_microvolt_per_K": {"300 K": [627, 429, 238, 88], "600 K": [728, 530, 334, 157], "900 K": [785, 587, 389, 200]}, "seebeck_coefficient_with_scattering_by_density_of_states_microvolt_per_K": {"300 K": [566, 368, 180, 39], "600 K": [658, 460, 264, 87], "900 K": [714, 516, 318, 131]}, "conductivity_over_relaxation_time_1e18_per_ohm_m_s": {"300 K": [0.014, 0.14, 1.4, 12], "600 K": [0.011, 0.11, 1.1, 10], "900 K": [0.009, 0.09, 0.89, 8.1]}, "fermi_level_below_the_valence_band_top_eV": {"300 K": [-0.12, -0.06, 0.0, 0.11], "600 K": [-0.31, -0.19, -0.07, 0.08], "900 K": [-0.53, -0.35, -0.17, 0.03]}, "conductivity_mass_in_electron_masses": {"300 K": [2.0, 2.0, 2.1, 2.4], "600 K": [2.5, 2.5, 2.5, 2.8], "900 K": [3.1, 3.1, 3.2, 3.5]}, "seebeck_mass_in_electron_masses": {"300 K": [2.8, 2.8, 2.8, 3.1], "600 K": [3.1, 3.1, 3.1, 3.3], "900 K": [3.2, 3.2, 3.2, 3.2]}, "highest_power_factor_over_relaxation_time_1e10_W_per_m_K2_s": {"300 K": 9.7, "600 K": 25, "900 K": 32}, "doping_at_that_power_factor_per_cm3": {"300 K": 4e+20, "600 K": 1e+21, "900 K": 1e+21}, "seebeck_coefficient_at_that_power_factor_microvolt_per_K": {"300 K": 136, "600 K": 157, "900 K": 200}, "gap_of_these_bands_eV": 4.23}, "ground_state": {"method": "r²SCAN+rVV10", "program": "dft", "energy_above_hull_meV_per_atom": 0, "magnetic_order": "none"}, "notes_on_the_results": {"notes": ["The bands have a gap of 4.23 eV, against a gap of 4.54 eV without spin–orbit coupling. Without spin–orbit coupling the ground state has a narrower gap, of 4.43 eV, but these bands' own was kept.", "Within 0.3 eV of their top, the valence bands have maxima at Γ (one valley, shared by 2 bands).", "The highest power factor is sought among the dopings of 10¹⁷ to 10²¹ per cm³ that give the coefficient the carriers' own sign, and leave the Fermi level within 0.5 eV of the gap. At 600 and 900 K it is still rising at one of those limits."]}, "run_times": {"this_property": ["r²SCAN single point, 2 runs (2 atoms): 3 s (5×5×5 k-mesh) and 4 s (7×7×7 k-mesh) on 4 vCPUs (Intel Xeon 6975P-C).", "r²SCAN single point with band energies, 2 runs (2 atoms, 5×5×5 k-mesh): 4 s (bands at 29 k-points) and 4 s (bands at 2 k-points) on 4 vCPUs (Intel Xeon).", "r²SCAN+SOC single point with band energies, 3 runs (2 atoms, 5×5×5 k-mesh): from 6 s (bands at 20 k-points) to 17 s (bands at 38 k-points) on 4 vCPUs, summing to 29 s.", "BoltzTraP2, band interpolation and Boltzmann transport (2 atoms, 4 bands, 40 irreducible k-points): 5 s on 4 vCPUs (AMD EPYC).", "BoltzTraP2, band interpolation and search for valleys (2 atoms, 4 bands, 40 irreducible k-points): 2 s on 4 vCPUs (AMD EPYC).", "Together these used 3.4 vCPU-minutes."]}}